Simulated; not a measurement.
{"formula": "Pr4MgCo", "space_group": "F-43m", "property": "magnetic moments under pressure", "method": {"name": "r²SCAN, from cells of slightly less and more volume with the shape and atoms relaxed, at 0 K", "program": "our DFT code", "known_error": "In our tests of r²SCAN on three strongly magnetic metals, the net moment's fall with pressure was within 12% of the measured one in two of them, but three times too small in YFe₂, and in 29 crystals whose d ln m/d ln V was 1 or more, another meta-GGA found no magnetic order in half, and typically differed by a factor of two in the rest; none of those tests used our PAW files with 4f in the core."}, "notes": ["The remaining notes are on the crystal's structure and ground state.", "Pr is calculated as trivalent, with its 4f electrons held in the core, so their moment and levels are left out. Its PAW file is pslibrary's, regenerated with an added f projector that was set by agreement with VASP.", "r²SCAN puts the magnetic metals Cr, Fe and Co too low in energy beside many of their compounds, so one that has been made can seem unstable, most of all where that element is among its competing phases.", "r²SCAN can give a metal moments that are too large, or that the real one lacks, and can choose the wrong order."], "values": {"log_moment_slope_with_log_volume": 7.66, "hydrostatic_bulk_modulus_GPa": 38.0}, "structure": {"cell": {"a": 14.115}, "sites": [["Pr", "16e", 0.0949, 0.0949, 0.0949], ["Pr", "24f", 0.3111, 0, 0], ["Pr", "24g", 0.562, 0.25, 0.25], ["Mg", "16e", 0.3279, 0.3279, 0.3279], ["Co", "16e", 0.8903, 0.8903, 0.8903]], "relaxed_in": "r²SCAN", "starting_structure": "a calculated one from the Materials Project"}, "ground_state": {"method": "r²SCAN", "program": "our DFT code", "energy_above_hull_meV_per_atom": 17, "magnetic_order_without_4f_moments": "antiferromagnetic"}, "notes_on_the_results": {"notes": ["With 2% less and more volume (steps of 0.02 in ln V), and the shape and atoms relaxed, in the same magnetic order, the pressure changes by +0.79 and −0.73 GPa, which is a bulk modulus of 38.0 GPa.", "The integral of the spin density's size, which is 0.33 μB per atom, changes by −16.03% when squeezed and by +14.62% when stretched, so d ln m/d ln V is 7.66."]}, "run_times": {"this_property": ["Our DFT code, r²SCAN relaxation in a fixed cell, 7 runs (24 atoms, 5×5×5 k-mesh, spin-polarised): from 2.8 min (1 step) to 7.5 min (5 steps) on 16 vCPUs (AMD EPYC), summing to 33 min."]}}